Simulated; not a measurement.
{"formula": "Y2O3", "space_group": "Ia-3", "property": "point defect", "of": {"defect": "Ga on Y's site", "site": ["Y", "8a", 0, 0, 0]}, "method": {"name": "HSE06 supercell at one k-point, with the atoms relaxed from where r²SCAN left them after a search in PBEsol, and corrected for its size, with r²SCAN's changes of energy in a larger supercell of 160 atoms", "program": "VASP 6.6.1, with our DFT code for the band gap and the permittivities, and pydefect 0.10.1 for the correction", "known_error": "This sort of defect wasn't checked systematically, but donors' levels deeper than 0.1 eV were 0.3 eV from measured ones on average, and anion vacancies' 0.5 eV; it binds localised holes less deeply than our study in r²SCAN, by up to 2 eV in the widest gaps; those tests had no larger supercell and no relaxation in the hybrid. This method failed a later check on impurities of many sorts, though it would have passed without the cases in Ge. It missed 11 of 52 measured levels, and we allowed at most a fifth. With each missed one put at a band edge, it was off by 17% of the gap on average, and a guess of mid-gap by 24%. That leaves out 54 more, which it hadn't settled or hadn't been run for. Of the 33 in hosts other than Ge it missed 2, and was off by 9%, against that guess's 24%."}, "notes": ["An electron that might trap itself beside it wasn't sought. An element's sites are numbered in the order in which the structure lists them.", "The remaining notes are on the crystal's structure and ground state.", "The gap in r²SCAN is typically 20 to 30% too narrow, by our tests."], "caution": "Some of these results are doubtful; see the notes after them.", "structure": {"cell": {"a": 10.61}, "sites": [["Y", "8a", 0, 0, 0], ["Y", "24d", 0.2826, 0, 0.25], ["O", "48e", 0.0983, 0.1408, 0.6299]], "relaxed_in": "r²SCAN", "starting_structure": "a measured one from the Crystallography Open Database"}, "values": {"stable_charges": null, "transition_levels": null}, "ground_state": {"method": "r²SCAN", "program": "our DFT code", "energy_above_hull_meV_per_atom": 0, "magnetic_order": "none"}, "notes_on_the_results": {"notes": ["Charges from +4 to −2 were calculated, in a supercell of 80 atoms whose images lie 10.6 Å apart. There, at one mean-value k-point, away from Γ, VASP relaxed 74 defect structures with PBEsol, and then, with r²SCAN, the best at each charge that the defect held. A relaxation stops, often at its first step in the second functional, once it is predicted to gain under 4 meV more in the first or 8 meV in the second, and that gain is counted. One that runs out of steps may have up to 50 meV left. The size correction (after Kumagai and Oba) uses a static permittivity of 12.8. Each of two sites of Y had its own search through the charges. The numbers here are for the site Y1, on which the defect costs least in r²SCAN, to within 0.1 eV, in mid-gap.", "VASP then relaxed the perfect cell and seven of the defect's structures in HSE06, on the same lattice. The perfect cell's atoms moved by up to 0.01 Å, which gained 0.01 eV, and the defect's structures were given the same moves beforehand. The valence-band top is the perfect cell's highest level, moved by r²SCAN's step from its k-point to the true top, and the gap of 5.7 eV is HSE06's by our DFT code.", "With r²SCAN, VASP also relaxed the states that are stable or nearly so in a larger supercell, of 160 atoms whose images lie 15.0 Å apart, and corrected them likewise. That changed their energies by +0.07 eV at +3, +0.03 eV at +2, −0.03 eV at +1, 0.00 eV at 0, +0.01 eV at −1 and −0.03 eV at −2. HSE06 wasn't run in that cell, and its energies at those charges are given the same changes.", "Its levels in HSE06 aren't settled, since the study in r²SCAN, with self-interaction taken out, traps a hole on it, and the hybrid binds it less than that study does, and by under 0.6 eV if at all, starting from a structure from that study.", "Counting from the valence-band top, the study from r²SCAN's energies, in the same gap, has (+3/+1) unsettled at 0.32 eV; (+1/0) at 0.91 eV; (0/−2) at 4.68 eV. That study's energy at a charge of +1 isn't plain r²SCAN's, whose self-interaction tends to spread a carrier. The trapped hole's energy is taken from its orbital, as calculated in the same structure without that carrier. Not all of that study's levels are settled.", "These further numbers aren't settled. By HSE06's own states, at +3, +2, +1, 0, −1 and −2, (+3/+2) lies 0.33 eV above the valence-band top, the metastable (+1/0) lies 0.60 eV above the valence-band top, (+2/0) lies 0.71 eV above the valence-band top and (0/−2) lies 1.06 eV below the conduction-band bottom.", "This defect has settled charges or levels only in r²SCAN, so no other functional confirms them. The defect wasn't calculated in DD-RSH-CAM.", "Across a series of dopants on Y's site in this crystal, r²SCAN, HSE06 and DD-RSH-CAM mostly agree on the trend of the levels that all three give as values. Among 10 dopants, 11 pairs of those levels have the same charges and lie at least 5% of the gap apart in some functional, and all three put 9 of these pairs in the same order. That leaves out any level that one of them doesn't settle, on which they may agree less. On whether a dopant can turn positive, negative, both or neither anywhere in the gap, they agree for 6 of the 8 whose stable charges all three give.", "The remaining notes are on the crystal's structure and ground state.", "Only estimates put some other structures of this formula higher, so one may still be lower. They rest partly on a stored DFT result in ABINIT's r²SCAN, shifted by a fit to the scale of our DFT code's r²SCAN, and partly on structures that a learned potential relaxed, and DFT didn't."]}, "run_times": {"this_property": ["Our DFT code, r²SCAN single point (40 atoms, 3×3×3 k-mesh): 11 s on 4 vCPUs (Intel Xeon 6975P-C).", "Our DFT code, HSE06 single point with band energies (40 atoms, 2×2×2 k-mesh, bands at 2 k-points): 1.7 min on 16 vCPUs (AMD EPYC).", "Our DFT code, r²SCAN single point with band energies (40 atoms, 32 k-points, bands at 4 k-points): 79 s on 4 vCPUs (AMD EPYC 7R43).", "Our DFT code, r²SCAN DFPT Γ-point phonons, permittivity and Born charges with their ground state (40 atoms, 3×3×3 k-mesh, further k-points of its own for the field's response): 6 s on one H100 GPU.", "pydefect, finite-size charge corrections, 97 runs: 2 to 7 s each on 4 vCPUs (AMD EPYC), summing to 4.2 min.", "Its runs, timed or not, include those on the perfect crystal, and the semilocal search for the defect's structures."]}}